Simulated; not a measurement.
{"formula": "Sc3Sn", "space_group": "Pmmn", "property": "magnetic ground state among collinear orders", "method": {"name": "r²SCAN", "program": "dft", "known_error": "On metals with no moment on V to Ni or in an f shell in our tests, it told rightly whether a magnet has a net moment or is an antiferromagnet in 4 of 7, gave moments to 7 of 18 that have no magnetic order, and made weak magnets' moments several times too large. Its competing phases and elements may have used any of our builds. Put on one zero, their energies agreed within 0.13 meV per atom in nine of ten, but about one magnetic run in fifty ended in another state."}, "notes": ["The moments are spins alone, and a site's is that within a sphere whose radius is about 0.4 of its atom's shortest bond.", "A label such as Sc1 counts that element's sites, in the structure's order.", "The values with spin–orbit coupling rest on a further run, with no atom moved and the spins started along c. All the others leave it out.", "r²SCAN can give a metal moments that are too large, or that the real one lacks, and can choose the wrong order."], "caution": "Some of these results are doubtful; see the notes after them.", "structure": {"origin_choice": 2, "cell": {"a": 5.163, "b": 6.147, "c": 5.74}, "sites": [["Sc", "2a", 0.25, 0.25, 0.134], ["Sc", "4e", 0.25, 0.0038, 0.6458], ["Sn", "2b", 0.25, 0.75, 0.1608]], "relaxed_in": "r²SCAN", "starting_structure": "a calculated one from the Open Quantum Materials Database"}, "values": {"magnetic_order": "antiferromagnetic", "kind_of_order_is_decided_in_this_method": true, "net_moment_μB_per_formula_unit": 0.0, "site_moments_μB": {"Sc1": [0.41, -0.41], "Sc2": [0.29, -0.29], "Sn": [0.07, -0.07]}, "with_spin_orbit": {"sizes_of_spin_moments_μB": {"Sc": {"from": 0.29, "to": 0.41}}}, "without_it_on_the_same_k_points": {"sizes_of_spin_moments_μB": {"Sc": {"from": 0.29, "to": 0.41}}}, "list_of_orders": [{"order": "the ground state's order (spins opposed in none of the Sc2–Sc2 pairs at 3.02 Å, all at 3.06 Å, none at 3.12 Å, none of the Sc1–Sc2 pairs at 3.27 Å and all at 3.31 Å)", "energy_meV_per_magnetic_atom": -4.3}, {"order": "spins opposed in none of the Sc2–Sc2 pairs at 3.02 Å, half at 3.06 Å, all at 3.12 Å, half of the Sc1–Sc2 pairs at 3.27 Å and all at 3.31 Å", "energy_meV_per_magnetic_atom": -3.6}, {"order": "spins opposed in none of the Sc2–Sc2 pairs at 3.02 Å, half at 3.06 Å, all at 3.12 Å, half of the Sc1–Sc2 pairs at 3.27 Å and none at 3.31 Å", "energy_meV_per_magnetic_atom": -2.8}, {"order": "parallel spins", "energy_meV_per_magnetic_atom": 0}]}, "ground_state": {"method": "r²SCAN", "program": "dft", "energy_above_hull_meV_per_atom": 23}, "notes_on_the_results": {"notes": ["By their coarse meshes of k-points, the list's energies can be several meV off.", "The crystal lies 23 meV per atom above another structure of this formula, one from the Materials Project in space group P6_3/mmc.", "Spins are parallel out to 3.03 Å, and opposed in all of the Sc2–Sc2 pairs at 3.08 Å and in none at 3.12 Å.", "This is the lowest state found from 29 collinear starts. The list's distances and energies, per Sc, are from rougher runs with fewer k-points, on the structure relaxed from parallel spins. With the two compared states relaxed and with the full k-points, this state lies 4.4 meV per Sc below parallel spins. The list leaves out further states, from −0.8 up."]}}